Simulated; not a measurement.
{"formula": "MoCr22C6", "space_group": "Fm-3m", "property": "plasma frequency and Fermi velocity", "method": {"name": "r²SCAN", "program": "The DFT code and BoltzTraP2 26.3.1", "known_error": "In our tests on 28 metals, its plasma frequencies missed the measured ones by 13% in the median and were mostly too high, most of all in the magnets Fe and FeSn, at 1.7 and 2.6 times the measured."}, "notes": ["BoltzTraP2 interpolated the bands from 2457 irreducible k-points. The sums over the Fermi surface are at 300 K, without spin–orbit coupling, averaged over magnetic domains. The plasma frequency is Drude's, unscreened. All electrons are taken to have one mean free path λ, which isn't calculated. Correlations that make electrons heavier are left out.", "These are the figures of the magnetic order that is given, and can change much with that order.", "The remaining notes are on the crystal's structure and ground state.", "r²SCAN puts the magnetic metals Cr, Fe and Co too low in energy beside many of their compounds, so one that has been made can seem unstable, most of all where that element is among its competing phases.", "r²SCAN can give a metal moments that are too large, or that the real one lacks, and can choose the wrong order."], "caution": "The crystal's structure or ground state is in some doubt; see the notes after the results.", "values": {"plasma_frequency_eV": 1.04, "rms_fermi_velocity_1e5_m_per_s": 0.86, "resistivity_times_mean_free_path_1e-16_ohm_m2": 42.3}, "structure": {"cell": {"a": 10.717}, "sites": [["Mo", "4a", 0, 0, 0], ["Cr", "8c", 0.25, 0.25, 0.25], ["Cr", "32f", 0.3826, 0.3826, 0.3826], ["Cr", "48h", 0, 0.1716, 0.1716], ["C", "24e", 0.2729, 0, 0]], "relaxed_in": "r²SCAN", "starting_structure": "a calculated one from the Materials Project"}, "ground_state": {"method": "r²SCAN", "program": "dft", "energy_above_hull_meV_per_atom": 128, "magnetic_order": "antiferromagnetic"}, "notes_on_the_results": {"notes": ["On their own k-mesh, these sums have 0.60 states per eV and atom at the Fermi level.", "The remaining notes are on the crystal's structure and ground state.", "In its magnetic order, a distortion strains the crystal by up to 0.5% and shifts atoms by up to 0.04 Å, which is averaged out in the structure that is given."]}, "run_times": {"this_property": ["r²SCAN single point with band energies, 17 runs (29 atoms, 7×7×7 k-mesh, spin-polarised): from 5.1 min (bands at 112 k-points) to 12 min (bands at 307 k-points) on 16 vCPUs, summing to 2.0 h.", "BoltzTraP2, band interpolation and Boltzmann transport, 4 runs (29 atoms, 24 bands): from 9 s (112 irreducible k-points) to 41 s (2,457 irreducible k-points) on 4 vCPUs (AMD EPYC), summing to 71 s.", "Together these used 32 vCPU-hours."]}}